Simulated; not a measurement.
{"formula": "S", "space_group": "P3_121", "property": "spin–orbit splittings at the band edges", "method": {"name": "r²SCAN with spin–orbit coupling", "program": "dft", "known_error": "In our tests on 11 semiconductors with no atom heavier than tellurium, r²SCAN's split-off energies were typically 5% under the measured ones (in Carrier and Wei, arXiv:cond-mat/0403409), while its gaps are usually too narrow, and its spin splittings have had only one test against measurement (Sakano et al., arXiv:1205.3005)."}, "notes": ["The bands, and so the gap, were made self-consistent with spin–orbit coupling, with no atom moved.", "The remaining notes are on the crystal's structure and ground state.", "Another structure of this formula, a measured one (COD 9011362) in space group Fddd, made of separate S₈ molecules, lies 42 meV per atom below the crystal.", "The gap in r²SCAN+rVV10 is typically 20 to 30% too narrow, by our tests."], "structure": {"cell": {"a": 4.414, "c": 4.401}, "sites": [["S", "3a", 0.1914, 0, "1/3"]], "relaxed_in": "r²SCAN+rVV10", "starting_structure": "a calculated one from the Alexandria database"}, "values": {"r²SCAN_gap_without_the_coupling_eV": 2.13, "r²SCAN_gap_with_the_coupling_eV": 2.13, "valence_top_at": "L", "conduction_bottom_at": "A", "valence_spin_splitting_meV": 0, "valence_spin_splitting_coefficient_α_eV_Å": 0.08, "conduction_spin_splitting_meV": 0, "conduction_spin_splitting_coefficient_α_eV_Å": "under 0.05"}, "measured": ["Measured on S (native sulfur, Fddd): band gap 2.6 eV (approximate).", "Measured on S (Fddd): band gap 2.6 eV (300 K).", "Measured on S (Fddd): band gap 2.5 eV."], "ground_state": {"method": "r²SCAN+rVV10", "program": "dft", "energy_above_hull_meV_per_atom": 42, "magnetic_order": "none"}, "notes_on_the_results": {"notes": ["Without the coupling, the conduction edge at A has three levels within 198 meV. With it, the second pair of levels there lies 192 meV higher than the first, and the third 206 meV higher. The closest fit to one threefold level has a split-off energy of 22 meV. That doesn't count as a value, since unrelated levels can fit so small an energy by chance.", "Without the coupling, the valence edge isn't a threefold level that lies clear of the other bands, so it gets no split-off energy.", "Spins at the valence edge: the band's two branches lie within 1 meV of each other. Near L they part by 2αk, with a linear coefficient α of 0.08 eV Å roughly along [0 0 1] and next to nothing across it. The spins keep mostly to one axis, roughly along [0 0 1]. Their component along it makes up 100% of their squared length, with each direction of k weighted by its splitting squared. The points that are equivalent to it, or nearly, have other axes, and over them all the share is 97%. Rashba's pattern makes up 3% of the spins' squared length, with the same weights.", "Spins at the conduction edge: the band's two branches lie within 1 meV of each other. Near A they have no splitting that is linear in k, or one with a coefficient under 0.05 eV Å. The fit gives about 0.038, which is too small to be resolved here."]}, "run_times": {"this_property": ["r²SCAN single point, 2 runs (3 atoms): 3 s (5×5×5 k-mesh) and 6 s (675 k-points) on 4 vCPUs (AMD EPYC).", "r²SCAN single point with band energies, 2 runs (3 atoms, 5×5×5 k-mesh): 4 s (bands at 21 k-points) and 5 s (bands at 116 k-points) on 4 vCPUs (AMD EPYC).", "r²SCAN+SOC single point with band energies (3 atoms, 5×5×5 k-mesh, with a search for the band edges over many further k-points): 9 s on 4 vCPUs (AMD EPYC).", "Together these used 1.8 vCPU-minutes."]}}